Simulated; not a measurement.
{"formula": "CaO", "space_group": "Fm-3m", "property": "relaxed structure and ground state", "method": {"name": "PBEsol", "program": "dft", "in_general": "The crystal is relaxed with density functional theory in a plane-wave PAW code, using PBEsol, a GGA functional, with spin. DFT starts from a learned potential's guess (PET-MAD or PET-OMat) where that lies near the starting structure, and from the starting structure too where the guess goes far. A few collinear magnetic orders are tried wherever a moment survives, and the relaxation keeps the starting symmetry unless such an order lowers it. All this is at 0 K, for perfectly ordered crystals, without zero-point energy, spin–orbit coupling, a Hubbard U or long-range dispersion forces."}, "values": {"volume_Å3_per_atom": 13.54, "density_g_per_cm3": 3.44, "formation_energy_eV_per_atom": -3.044, "band_gap_eV": 3.54, "least_direct_gap_eV": 3.92, "magnetic_order": "none"}, "structure": {"cell": {"a": 4.767}, "sites": [["Ca", "4a", 0, 0, 0], ["O", "4b", 0.5, 0.5, 0.5]], "relaxed_in": "PBEsol", "starting_structure": "a measured one from the Crystallography Open Database", "before_relaxation": {"space_group": "Fm-3m", "cell": {"a": 4.811}, "sites": [["Ca", "4a", 0, 0, 0], ["O", "4b", 0.5, 0.5, 0.5]]}}, "measured": ["Measured at 300 K: a = 4.811 Å (Fiquet et al., Physics and Chemistry of Minerals, 1999; COD 9006712). The relaxed volume is 2.7% smaller."], "notes_on_the_results": {"notes": ["Relaxed CaO: space group Fm-3m, 2 atoms in the primitive cell, 13.54 Å³ per atom, 3.44 g/cm³", "Neighbours: Ca has 6 O at 2.38 Å [CaO₆ octahedron]. O has 6 Ca at 2.38 Å. The shortest Ca–Ca distance is 3.37 Å.", "Formation energy: −3.044 eV per atom, from fcc Ca (space group Fm-3m) and O₂ molecules.", "Magnetism: no moments survive from a start with parallel spins.", "Band gap (PBEsol): 3.54 eV, indirect, from Γ to X. The least direct gap is 3.92 eV, at X."]}, "run_times": {"this_calculation": ["PBEsol single point, 2 runs (2 atoms): 1 s (11×11×11 k-mesh) and 2 s (7×7×7 k-mesh, spin-polarised) on 4 vCPUs (Intel Xeon).", "PBEsol relaxation (2 atoms, 7×7×7 k-mesh, 4 steps): 1 s on 4 vCPUs (Intel Xeon).", "PBEsol single point with band energies, 2 runs (2 atoms, 7×7×7 k-mesh): 1 s (bands at 5 k-points) and 3 s (bands at 73 k-points) on 4 vCPUs (Intel Xeon).", "Together these used 32 vCPU-seconds."]}}